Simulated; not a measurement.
{"formula": "ZrMo2", "space_group": "Fd-3m", "property": "relaxed structure and ground state", "method": {"name": "B3LYP", "program": "dft", "in_general": "The crystal is relaxed with density functional theory in a plane-wave PAW code, using B3LYP, a hybrid functional that was fitted to molecules, with a fifth of exact exchange, with spin. DFT starts from a learned potential's guess (PET-MAD or PET-OMat) where that lies near the starting structure, and from the starting structure too where the guess goes far. A few collinear magnetic orders are tried wherever a moment survives, and the relaxation keeps the starting symmetry unless such an order lowers it. All this is at 0 K, for perfectly ordered crystals, without zero-point energy, spin–orbit coupling, a Hubbard U or long-range dispersion forces. Here r²SCAN relaxes each crystal first and searches its magnetic orders. B3LYP then relaxes it again on a coarser k-mesh, and its energy is corrected to the usual mesh by the change that r²SCAN shows between the two. In HSE06, where we tested it, that leaves an error of about 2 meV per atom in an insulator, and up to 20 in a metal. Where both functionals give a crystal no moments and a gap of over 0.15 eV, and r²SCAN shows that the coarser mesh displaces its structure, that is corrected in the same way."}, "notes": ["B3LYP began from r²SCAN's result, and ran on a coarser k-mesh. Its energy is corrected to the usual mesh by the change that r²SCAN shows between the two, which in a metal leaves it uncertain by 5 to 20 meV per atom."], "structure": {"origin_choice": 2, "cell": {"a": 7.639}, "sites": [["Zr", "8a", 0.125, 0.125, 0.125], ["Mo", "16d", 0.5, 0.5, 0.5]], "relaxed_in": "B3LYP", "starting_structure": "a measured one from the Crystallography Open Database", "before_relaxation": {"space_group": "Fd-3m", "origin_choice": 2, "cell": {"a": 7.587}, "sites": [["Zr", "8a", 0.125, 0.125, 0.125], ["Mo", "16d", 0.5, 0.5, 0.5]]}}, "values": {"volume_Å3_per_atom": 18.57, "density_g_per_cm3": 8.44, "formation_energy_eV_per_atom": -0.157, "band_gap_eV": 0.0, "magnetic_order": "ferromagnetic", "net_spin_moment_μB_per_formula_unit": 0.14, "largest_atomic_spin_moment_μB": 0.05}, "measured": ["Measured at an unlisted temperature: a = 7.587 Å (Rapp, Journal of the Less-Common Metals 21, 27, 1970; COD 1522745). The relaxed volume is 2.1% larger."], "notes_on_the_results": {"notes": ["Relaxed ZrMo₂: space group Fd-3m, 6 atoms in the primitive cell, 18.57 Å³ per atom, 8.44 g/cm³", "Neighbours: Zr has 12 Mo at 3.17 Å and 4 Zr at 3.31 Å. Mo has 6 Mo at 2.70 Å and 6 Zr at 3.17 Å [icosahedron].", "Formation energy: −0.157 eV per atom, from hcp Zr (space group P6_3/mmc) and bcc Mo (space group Im-3m).", "Magnetism: ferromagnetic, with a net moment of 0.14 μB per formula unit (μ₀M = 0.030 T). The moments within atomic spheres, whose radii are about 0.4 of each atom's shortest bond and so grow with it, are Mo 0.05 μB. r²SCAN gives smaller moments or none. These came from a start with parallel high spins in B3LYP, which ended 2 meV per atom below its run from r²SCAN's state, before any atom moved. Opposed spins of that size weren't tried, so they may lie lower.", "r²SCAN had relaxed the crystal to 18.27 Å³ per atom.", "Band gap (B3LYP): none, so it is a metal."]}, "run_times": {"this_calculation": ["r²SCAN single point, 11 runs (6 atoms): from 2 s (5×5×5 k-mesh) to 24 s (7×7×7 k-mesh, spin-polarised, light settings) on 4 vCPUs, summing to 91 s.", "r²SCAN relaxation (6 atoms, 7×7×7 k-mesh, 4 steps): 15 s on 4 vCPUs (Intel Xeon 6975P-C).", "B3LYP single point, 3 runs (6 atoms, 5×5×5 k-mesh): from 11 s to 39 s (spin-polarised) on 16 vCPUs (AMD EPYC), summing to 88 s.", "B3LYP relaxation, 2 runs (6 atoms, 5×5×5 k-mesh, 5 steps): 45 s and 1.9 min (spin-polarised) on 16 vCPUs (AMD EPYC).", "Together these used 73 vCPU-minutes."]}}